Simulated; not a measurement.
{"film": "amorphous In–Ga–Zn oxide (In:Ga:Zn = 1:3:2)", "defect": "one H in an oxygen vacancy", "method": "Plane-wave PAW DFT in VASP 6.6.1, with the potentials In_d, Ga_d_GW, Zn, O and H, at 450 eV, in a periodic amorphous cell of about 72 metal atoms, made self-consistent at the one k-point (¼, ¼, ¼). Each run begins with a rough one in PBEsol, which in a charged cell gives a BRMIX warning, as it starts from neutral atoms. Every run is a single point at a structure that r²SCAN relaxed in our DFT code, in a cell that a learned potential had quenched. A defect's structure is a minimum from a search about one site. It needn't be the lowest there, nor its charge the stable one. The cell has one defect for about 100 O, and a uniform background cancels any charge. Its O are matched to the perfect film's by the least movement, which also names any vacant site, and a distance from the defect is from the nearest of that site and its H. r²SCAN and LAK are meta-GGAs, and HSE06 is a screened hybrid. A quadrupole coupling, as NMR sees it, is C_Q = eQV_zz/h, where V_zz is the largest principal value in size of the electric field gradient at the nucleus, with the atoms at rest and no spin. η is that tensor's asymmetry, from 0 to 1, and near 1 the sign of C_Q means little. Q is 2.85783 for ²H, −25.58 for ¹⁷O, 772 for ¹¹⁵In, 107 for ⁷¹Ga and 122 for ⁶⁷Zn, in mb (Pyykkö, Mol. Phys. 116, 1328, 2018), the last good to 8%. The cores are frozen, so their polarisation is left out. The atoms described are any H, any hydroxyl's O, the nearest metal to any H on metal and, where electrons are trapped, the nearby metal or pair of metals whose spheres gain most s electrons in r²SCAN. Beside an H, those must also match the metals that hold the electrons in our DFT code. If that leaves no O or no metal, the most changed one is added, which is that within 4 Å whose 1s level the defect moves most, up or down. In, Ga and Zn count as bonded to O within 2.65, 2.35 and 2.5 Å, and to H within 2.45, 2.2 and 2.25, and H to O within 1.3.", "film's_making": "The film is modelled by 8 cubic, periodic and stoichiometric cells of 168 atoms, with no surface and no hydrogen of their own. A learned potential cooled each from a melt, at 10 K/ps from 1,900 to 700 K, at no pressure. r²SCAN relaxed the cells to zero pressure, though a cube keeps a shear stress of about 1 GPa, and aged them: it put a vacancy (neutral, and +2) or a proton at each O, or a hydride beside each metal atom, relaxed, undid that and relaxed again, and kept any form that was over 0.04 eV lower with no O–O or metal–metal bond. A wider search can still find lower ones. A sputtered or ALD film isn't made so, and its structure may differ.", "known_errors": "Against PySCF's r²SCAN with all electrons in 11 small molecules, the gradients at In, Ga and Zn were on average 10 to 12% too small with the usual potentials, and 2 to 4% with semicore ones, which free the next s and p shells. With either they were about 4% too small at O, and 3% too large at H. In four cells of amorphous InGaZnO₄, semicore potentials raised In's by 10%, Ga's by 9% and Zn's by 4%. No value here is corrected for that. In five defects' cells with the usual potentials, a cutoff of 600 eV or four k-points moved an element's in r²SCAN by under 1% on average. No larger cell was tried, and no second code has repeated a film.", "lab_check": "Against seven measured couplings of Zn, Ga and O in crystalline oxides and hydroxides, r²SCAN's median miss was 20%, which misses our bar of 15%, LAK's 20% and HSE06's 18%. r²SCAN's were 20 to 26% too small at three Ga, 43% at the one Zn, and up to 17% too large at three O. With semicore potentials, which we tried afterwards, its median miss was 18%. We found none at In or H, or in a film.", "series": "Quadrupole couplings: single H atoms in oxygen vacancies in amorphous In–Ga–Zn oxide (In:Ga:Zn = 1:3:2)", "cell": {"name": "cell 3, site 156", "atoms_with_no_defect": "In12 Ga36 Zn24 O96", "side_Å": 12.78, "film's_density_g/cm³": 5.48}, "charge": "−1", "hydrogen_is": "H on metal", "metals_about_the_vacant_site_in_the_perfect_film": "Ga3", "atoms_within_4_Å_of_the_defect_or_described_below,_by_their_numbers_in_this_cell,_xyz_in_Å": "the vacant site: 0.07 0.31 -1.49; H 167: 0.00 0.00 0.00; Ga 13: -1.52 -0.05 -0.11; Ga 32: 0.05 0.10 -3.09; Ga 24: 1.13 1.74 -1.70; O 121: 2.21 1.22 -0.20; O 120: -0.06 -1.73 -3.15; O 140: 0.46 -2.00 1.75; O 117: -0.15 3.07 -1.25; O 149: -2.49 -0.88 -1.52; O 157: -2.33 1.59 0.11; O 73: -1.59 0.67 -3.76; O 109: -2.35 -1.23 1.06; O 78: 2.24 -1.94 -0.83; Ga 19: 3.06 -0.42 -0.10; Ga 38: 1.32 -0.74 2.79; O 148: 1.21 0.53 -4.57; Ga 39: 1.62 -2.93 0.65; Zn 59: -1.38 -1.80 2.58; O 135: 2.93 -1.04 1.64; Ga 16: -3.12 -0.02 -3.03; Ga 42: -1.50 3.23 -0.04; Zn 53: -1.02 -3.03 -2.21; O 160: 1.82 3.24 -2.74; Zn 64: 2.73 1.92 1.48; O 136: -0.44 -0.27 3.69; O 81: 3.61 0.93 -2.69; O 165: 2.12 0.92 3.07; Ga 43: 2.94 0.08 -4.16", "about_this_form": ["Its H is bonded as at charge +1, and metals nearby trap the two further electrons. Except in Ga-rich films with no In, such forms nearly always lie over their site's form at +1 in HSE06, even with the Fermi level at the conduction edge."], "nuclei": [{"nucleus": "²H of atom 167", "is": "an H on metal", "neighbours_(and_how_many_O_each_metal_has)": "Ga at 1.53 Å (3 O); nearest O at 2.53 and 2.70 Å", "C_Q_MHz": {"r²SCAN": 0.084, "LAK": 0.088, "HSE06": 0.084}, "η": {"r²SCAN": 0.02, "LAK": 0.03, "HSE06": 0.02}}, {"nucleus": "¹⁷O of atom 148", "is": "the most changed O within 4 Å", "neighbours_(and_how_many_O_each_metal_has)": "Ga at 1.84 Å (4 O), Ga at 1.92 Å (3 O), In at 2.14 Å (5 O)", "from_the_defect_Å": 3.29, "in_the_perfect_film": "Ga at 1.85 Å (4 O), Ga at 1.86 Å (4 O), In at 2.15 Å (5 O)", "moved_from_there_Å": 0.56, "in_the_perfect_film_in_r²SCAN": {"C_Q_MHz": 4.45, "η": 0.69}, "C_Q_MHz": {"r²SCAN": 3.89, "LAK": 3.7, "HSE06": 4.1}, "η": {"r²SCAN": 0.45, "LAK": 0.49, "HSE06": 0.42}}, {"nucleus": "⁷¹Ga of atom 13", "is": "the nearest metal to an H on metal", "neighbours": "O at 1.84, 1.85 and 1.90 Å; H at 1.53 Å; nearest metal Ga at 2.83 Å", "from_the_defect_Å": 1.53, "in_the_perfect_film": "O at 1.83, 1.84, 1.86 and 1.88 Å; nearest metal Ga at 2.83 Å", "moved_from_there_Å": 0.41, "in_the_perfect_film_in_r²SCAN": {"C_Q_MHz": 20.2, "η": 0.36}, "C_Q_MHz": {"r²SCAN": -29.7, "LAK": -29.5, "HSE06": -30.4}, "η": {"r²SCAN": 0.7, "LAK": 0.71, "HSE06": 0.7}}, {"nucleus": "⁷¹Ga of atom 24", "is": "a metal with a share of the trapped electrons", "neighbours": "O at 1.90, 1.92 and 1.95 Å; nearest metal Ga at 2.40 Å", "from_the_defect_Å": 1.79, "in_the_perfect_film": "O at 1.86, 1.88, 1.88 and 1.90 Å; nearest metal Ga at 2.91 Å", "moved_from_there_Å": 0.25, "s_electrons_gained_in_r²SCAN": 0.13, "in_the_perfect_film_in_r²SCAN": {"C_Q_MHz": 28.1, "η": 0.58}, "C_Q_MHz": {"r²SCAN": -23.6, "LAK": -25.1, "HSE06": -24.7}, "η": {"r²SCAN": 0.69, "LAK": 0.66, "HSE06": 0.68}}, {"nucleus": "⁷¹Ga of atom 32", "is": "a metal with a share of the trapped electrons", "neighbours": "O at 1.83, 1.86 and 1.92 Å; nearest metal Ga at 2.40 Å", "from_the_defect_Å": 1.61, "in_the_perfect_film": "O at 1.78, 1.82, 1.86 and 1.88 Å; nearest metal Ga at 3.07 Å", "moved_from_there_Å": 0.45, "s_electrons_gained_in_r²SCAN": 0.09, "in_the_perfect_film_in_r²SCAN": {"C_Q_MHz": -18.6, "η": 0.84}, "C_Q_MHz": {"r²SCAN": -24.3, "LAK": -25.6, "HSE06": -25.5}, "η": {"r²SCAN": 0.61, "LAK": 0.59, "HSE06": 0.62}}], "other_atoms_within_4_Å": {"columns": "the atom (and its neighbours), its distance from the defect in Å, C_Q in MHz in the perfect film in r²SCAN, the same here in r²SCAN, LAK and HSE06, and η here in r²SCAN", "rows": ["O 121 (Ga2Zn) 2.53 6.15 6.22 5.88 6.39 0.41", "O 120 (GaZn2) 2.63 5.58 5.61 5.19 5.79 0.46", "O 140 (Ga2Zn) 2.70 -4.63 5.00 4.67 5.19 0.83", "O 117 (Ga3) 2.78 4.17 4.63 4.23 4.89 0.13", "O 149 (Ga3) 2.82 3.75 -4.20 -4.09 -4.32 0.97", "O 157 (Ga2Zn) 2.83 5.21 4.75 4.38 4.95 0.43", "O 73 (Ga2Zn) 2.84 4.88 4.94 4.48 5.19 0.26", "O 109 (Ga2Zn) 2.85 5.67 4.66 4.28 4.89 0.29", "O 78 (Ga2Zn) 3.08 6.23 5.97 5.70 6.09 0.70", "Ga 19 (4 O) 3.10 -7.8 10.7 10.7 11.0 0.85", "Ga 38 (5 O) 3.17 -24.6 -24.7 -24.9 -25.8 0.20", "Ga 39 (4 O) 3.41 33.0 32.3 32.4 33.2 0.29", "Zn 59 (5 O) 3.44 -16.8 -18.8 -19.0 -19.3 0.63", "O 135 (Ga2Zn) 3.51 4.34 4.13 3.96 4.22 0.58", "Ga 16 (4 O) 3.56 15.9 15.4 15.3 16.0 0.21", "Ga 42 (4 O) 3.56 -16.1 14.9 14.9 15.4 0.83", "Zn 53 (4 O) 3.59 26.6 -26.3 -26.7 -27.4 0.91", "O 160 (InGa2) 3.64 3.15 2.33 2.12 2.50 0.39", "Zn 64 (4 O) 3.65 18.7 19.3 19.6 19.7 0.87", "O 136 (Ga2Zn2) 3.73 -3.68 -3.91 -3.69 -4.07 0.59", "O 81 (InGa2) 3.79 -2.76 -3.50 -3.37 -3.62 0.87", "O 165 (In2GaZn) 3.84 -2.26 -2.50 -2.30 -2.63 0.38", "Ga 43 (4 O) 3.93 -14.2 12.9 13.1 13.3 0.36"]}, "run_times": ["r²SCAN ground state, with core levels and field gradients, in VASP, 2 runs (168 atoms): 757 to 919 s each on 16 vCPUs (AMD EPYC).", "LAK ground state, with core levels and field gradients, in VASP (168 atoms): 804 s on 16 vCPUs (AMD EPYC).", "HSE06 ground state, with core levels and field gradients, in VASP (168 atoms): 3,095 s on 16 vCPUs (Intel Xeon)."]}